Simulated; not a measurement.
{"material": "WN on β-Ga₂O₃(001)", "family": "contacts to zinc oxide and gallium oxide", "design": {"semiconductor": "beta-Ga2O3", "face": "(001)", "contact": "WN"}, "name": "WN on β-Ga₂O₃(001)", "semiconductor": "beta-Ga2O3", "semiconductor_face": "(001)", "contact": "WN", "contact_structure": "WC type", "contact_space_group": "P-6m2", "spin": "none, so any magnetic order is left out", "terminating_element": null, "segregated_element": null, "method": "Periodic cells of alternating semiconductor and contact, each with two interfaces and its own orientation of the contact, which takes the strain. The learned potential PET-MAD chose each cell's endings and arrangement. The DFT code then relaxed all but the semiconductor's middle in r²SCAN (PAW, 480 eV). A barrier joins r²SCAN's Fermi level to the bulk's HSE06 band edges through the electrostatic potential in that middle. It and the interface energy are means of the cell's two interfaces. The interface energy is against the bulk semiconductor and the strained contact, whose strain energy is the learned potential's, at the chemical potentials given, which are in the middle of any range that is left free, and against the pure element for any added atoms. That with no reservoir has each cell at the potentials that favour it least, of those that the two crystals allow. A relaxation has settled once its forces are under 0.12 eV/Å and the next step promises under 0.03 eV, or once they are under 0.35 eV/Å and two steps have gained under 0.03 eV.", "check_against_measurements": {"summary": "This method failed its comparison with measurements on such contacts. Against published electron barriers of 28 contacts on ZnO and β-Ga₂O₃, it was 0.57 eV off (root mean square), and 0.28 eV too low on average. The difference between two contacts was 0.75 eV off, which is worse than the 0.25 eV of predicting none, as it makes barriers vary with the metal far more than measured ones do. Compounds and interface energies are unchecked. That comparison came before the search was made to favour stoichiometric faces, and a rerun of most of its cases was still worse than predicting none. The calculated gaps of ZnO and β-Ga₂O₃ are only 2.50 and 4.19 eV, against a measured 3.35 (as quoted in Allen's thesis, University of Canterbury, 2008) and 4.88 (as quoted by Mock et al., Physical Review B 96, 245205, 2017), so hole barriers are probably too low. So these values are this method's, and aren't known to be a real contact's.", "properties": {}}, "notes": ["every interface is clean and at 0 K; the search lets the outer 3 to 4 Å of each crystal mix, which for a reactive metal can take up most or all of the contact, as that may be only 11 Å thick", "the search is short and can miss the lowest arrangement, and the barriers have no image lowering or band bending", "the k-mesh is shifted to leave out the zone's centre, so states at a band's very edge aren't sampled; a negative barrier means that the Fermi level lies in the band, and its size is rough", "in choosing the cells, any more or less O than a stoichiometric face has was priced at whichever end of the semiconductor's range of chemical potentials favours it least"], "caution": "Some of these results are doubtful; see the notes after them.", "electron_barrier_eV": 0.57, "hole_barrier_eV": 3.62, "hse06_band_gap_eV": 4.19, "interface_energy_J_per_m2": 0.45, "interface_energy_with_no_reservoir_J_per_m2": 0.52, "values_are": "means over the cells", "cells_without_a_result": 0, "barrier_standard_error_eV": 0.19, "barrier_standard_error_is": "from the 0.27 eV by which such a contact's cells usually scatter", "chemical_potentials_against_the_elements_eV": {"Ga": -2.61, "O": -1.74, "W": -0.16, "N": -0.16}, "cells": [{"contact_face": "(10-10)", "contact_strains_percent": [3.5, -3.1], "area_angstrom2": 74.5, "formula": "Ga64N54O96W49", "electron_barrier_eV": 0.44, "hole_barrier_eV": 3.75, "interface_energy_J_per_m2": 0.37, "rough_electron_barriers_at_the_semiconductors_upper_and_lower_faces_from_the_field_in_its_middle_eV": [0.2, 0.67], "k_mesh": [4, 2, 1], "largest_force_eV_per_angstrom": 0.121, "relaxation_settled": true, "thickest_mixed_layer_angstrom": 0.0, "contact_atoms": 103, "contact_atoms_over_3.6_angstrom_from_the_semiconductors": 72, "structure_from_the_learned_potential": {"lattice_angstrom": [[-1.519, 6.128, 0.0], [-12.153, 0.0, 0.0], [-6.658, 2.48, 37.503]], "species": ["W", "W", "W", "W", "W", "W", "W", "W", "W", "N", "N", "N", "N", "N", "N", "N", "N", "N", "W", "W", "W", "W", "W", "W", "W", "W", "N", "N", "N", "N", "N", "N", "N", "N", "N", "O", "O", "O", "O", "Ga", "Ga", "Ga", "Ga", "O", "O", "O", "O", "Ga", "Ga", "Ga", "Ga", "O", "O", "O", "O", "O", "O", "O", "O", "Ga", "Ga", "Ga", "Ga", "O", "O", "O", "O", "Ga", "Ga", "Ga", "Ga", "O", "O", "O", "O", "O", "O", "O", "O", "Ga", "Ga", "Ga", "Ga", "O", "O", "O", "O", "Ga", "Ga", "Ga", "Ga", "O", "O", "O", "O", "O", "O", "O", "O", "Ga", "Ga", "Ga", "Ga", "O", "O", "O", "O", "Ga", "Ga", "Ga", "Ga", "O", "O", "O", "O", "O", "O", "O", "O", "Ga", "Ga", "Ga", "Ga", "O", "O", "O", "O", "Ga", "Ga", "Ga", "Ga", "O", "O", "O", "O", "O", "O", "O", "O", "Ga", "Ga", "Ga", "Ga", "O", "O", "O", "O", "Ga", "Ga", "Ga", "Ga", "O", "O", "O", "O", "O", "O", "O", "O", "Ga", "Ga", "Ga", "Ga", "O", "O", "O", "O", "Ga", "Ga", "Ga", "Ga", "O", "O", "O", "O", "O", "O", "O", "O", "Ga", "Ga", "Ga", "Ga", "O", "Ga", "O", "O", "O", "Ga", "Ga", "Ga", "O", "O", "O", "O", "W", "W", "W", "W", "W", "N", "N", "N", "N", "N", "N", "N", "N", "N", "W", "W", "W", "W", "W", "W", "W", "W", "W", "N", "N", "N", "N", "N", "N", "N", "N", "N", "W", "W", "W", "W", "W", "W", "W", "W", "W", "N", "N", "N", "N", "N", "N", "N", "N", "N", "W", "W", "W", "W", "W", "W", "W", "W", "W", "N", "N", "N", "N", "N", "N", "N", "N", "N"], "cartesian_positions_angstrom": [[-4.998, 3.366, -15.411], [-7.877, 4.039, -15.402], [-2.152, 2.696, -15.41], [-11.438, 1.984, -15.382], [-10.726, 4.71, -15.374], [-8.569, 1.311, -15.345], [-5.665, 0.632, -15.343], [-2.802, -0.036, -15.341], [-1.445, 5.401, -15.32], [-9.629, 3.049, -14.623], [-3.902, 1.687, -14.628], [-1.065, 0.993, -14.617], [-12.53, 3.635, -14.635], [-8.954, 5.755, -14.594], [-10.36, 0.239, -14.564], [-6.782, 2.318, -14.601], [-6.081, 5.074, -14.589], [-3.219, 4.425, -14.547], [-9.281, 4.314, -12.985], [-6.402, 3.698, -12.98], [-3.569, 3.025, -12.968], [-0.678, 2.426, -12.944], [-7.165, 0.948, -12.649], [-12.062, 5.534, -12.561], [-2.968, 5.858, -12.557], [-4.288, 0.296, -12.55], [-8.822, -0.036, -12.489], [-11.908, 0.834, -12.386], [-2.481, 1.497, -12.281], [-7.566, 5.254, -12.27], [-5.295, 2.074, -12.27], [-8.015, 2.78, -12.149], [-11.15, 3.628, -12.142], [-1.807, 4.051, -12.056], [-4.693, 4.525, -12.023], [-7.439, 0.586, -10.691], [-4.424, 0.239, -10.648], [-3.014, 6.001, -10.612], [-12.144, 5.908, -10.603], [-10.812, 3.326, -10.233], [-4.666, 3.532, -10.186], [-1.66, 3.452, -10.162], [-7.743, 3.219, -10.173], [-12.338, 2.323, -9.917], [-3.167, 2.476, -9.821], [-9.33, 2.314, -9.823], [-6.1, 2.516, -9.703], [-9.094, 0.431, -9.518], [-12.144, 0.422, -9.474], [-6.023, 0.542, -9.444], [-3.0, 0.551, -9.409], [-7.664, 4.699, -8.979], [-10.59, 4.667, -8.918], [-4.591, 4.76, -8.786], [-1.544, 4.671, -8.768], [-10.652, 0.597, -8.129], [-1.525, 0.653, -8.111], [-7.608, 0.616, -8.119], [-4.583, 0.637, -8.093], [-9.111, 4.821, -7.466], [-6.077, 4.839, -7.409], [-12.157, 4.845, -7.4], [-3.052, 4.849, -7.383], [-12.137, 2.934, -7.152], [-9.104, 2.923, -7.128], [-3.046, 2.941, -7.089], [-6.089, 2.949, -7.054], [-10.624, 1.942, -6.806], [-7.598, 1.933, -6.78], [-1.511, 1.98, -6.78], [-4.568, 1.966, -6.766], [-1.523, 5.223, -6.259], [-10.628, 5.189, -6.292], [-7.604, 5.195, -6.298], [-4.563, 5.237, -6.257], [-10.633, 1.479, -5.042], [-7.598, 1.459, -5.024], [-4.559, 1.465, -5.021], [-1.515, 1.484, -5.032], [-1.519, 4.751, -4.484], [-10.634, 4.751, -4.484], [-7.596, 4.751, -4.484], [-4.557, 4.751, -4.484], [-12.153, 3.757, -4.196], [-9.115, 3.757, -4.196], [-6.076, 3.757, -4.196], [-3.038, 3.757, -4.196], [-12.153, 1.848, -3.866], [-9.115, 1.848, -3.866], [-6.076, 1.848, -3.866], [-3.038, 1.848, -3.866], [-1.519, 6.085, -3.178], [-10.634, 6.085, -3.178], [-7.596, 6.085, -3.178], [-4.557, 6.085, -3.178], [-10.634, 2.013, -2.462], [-7.596, 2.013, -2.462], [-4.557, 2.013, -2.462], [-1.519, 2.013, -2.462], [-10.634, 0.123, -1.775], [-7.596, 0.123, -1.775], [-4.557, 0.123, -1.775], [-1.519, 0.123, -1.775], [-12.153, 4.341, -1.445], [-9.115, 4.341, -1.445], [-6.076, 4.341, -1.445], [-3.038, 4.341, -1.445], [-10.634, 3.348, -1.156], [-7.596, 3.348, -1.156], [-4.557, 3.348, -1.156], [-1.519, 3.348, -1.156], [-12.153, 0.476, -0.616], [-9.115, 0.476, -0.616], [-6.076, 0.476, -0.616], [-3.038, 0.476, -0.616], [-10.634, 2.88, 0.616], [-7.596, 2.88, 0.616], [-4.557, 2.88, 0.616], [-1.519, 2.88, 0.616], [-12.153, 0.008, 1.156], [-9.115, 0.008, 1.156], [-6.076, 0.008, 1.156], [-3.038, 0.008, 1.156], [-12.153, 5.143, 1.445], [-9.115, 5.143, 1.445], [-6.076, 5.143, 1.445], [-3.038, 5.143, 1.445], [-12.153, 3.233, 1.775], [-9.115, 3.233, 1.775], [-6.076, 3.233, 1.775], [-3.038, 3.233, 1.775], [-12.153, 1.343, 2.462], [-9.115, 1.343, 2.462], [-6.076, 1.343, 2.462], [-3.038, 1.343, 2.462], [-10.634, 3.399, 3.178], [-7.596, 3.399, 3.178], [-4.557, 3.399, 3.178], [-1.519, 3.399, 3.178], [-10.634, 1.509, 3.866], [-7.596, 1.509, 3.866], [-4.557, 1.509, 3.866], [-1.519, 1.509, 3.866], [-12.153, 5.727, 4.196], [-9.115, 5.727, 4.196], [-6.076, 5.727, 4.196], [-3.038, 5.727, 4.196], [-10.634, 4.734, 4.484], [-7.596, 4.734, 4.484], [-4.557, 4.734, 4.484], [-1.519, 4.734, 4.484], [-12.156, 1.882, 5.034], [-9.132, 1.866, 5.06], [-6.072, 1.89, 5.038], [-3.024, 1.868, 5.046], [-10.647, 4.267, 6.274], [-7.601, 4.269, 6.272], [-4.553, 4.294, 6.272], [-1.499, 4.29, 6.285], [-12.148, 1.42, 6.77], [-3.029, 1.362, 6.789], [-6.084, 1.425, 6.799], [-9.123, 1.432, 6.836], [-7.604, 0.432, 7.087], [-4.564, 0.428, 7.117], [-1.491, 0.424, 7.217], [-10.65, 0.449, 7.234], [-3.048, 4.62, 7.404], [-9.122, 4.67, 7.404], [-6.078, 4.655, 7.418], [-12.122, 4.634, 7.435], [-2.999, 2.715, 8.093], [-6.065, 2.763, 8.126], [-9.152, 2.791, 8.145], [-12.162, 2.658, 8.189], [-7.564, 4.838, 8.806], [-1.496, 4.78, 8.83], [-10.668, 4.838, 8.847], [-4.536, 4.757, 8.853], [-1.537, 2.82, 9.433], [-4.557, 2.855, 9.425], [-7.634, 3.007, 9.514], [-10.518, 3.008, 9.597], [-7.614, 1.146, 9.732], [-12.083, 0.23, 9.706], [-4.533, 1.012, 9.867], [-1.544, 0.938, 10.12], [-10.535, 1.044, 10.129], [-7.628, 6.155, 10.161], [-10.469, 6.078, 10.349], [-4.671, 5.937, 10.384], [-3.009, 3.21, 10.634], [-12.168, 3.287, 10.668], [-9.053, 3.509, 10.768], [-6.096, 3.072, 10.857], [-8.826, 5.02, 12.236], [-5.834, 4.498, 12.359], [-3.039, 3.81, 12.46], [-6.563, 1.696, 12.483], [-12.389, 3.074, 12.541], [-8.191, 0.68, 13.083], [-7.026, 6.081, 13.115], [-7.624, 3.482, 13.114], [-4.758, 2.822, 13.155], [-10.647, 4.152, 13.152], [-1.364, 4.741, 13.192], [-1.955, 2.208, 13.247], [-11.491, 1.502, 13.226], [-4.147, 5.387, 13.274], [-11.64, 0.104, 14.612], [-10.26, 5.493, 14.61], [-5.143, 1.382, 14.686], [-8.027, 2.063, 14.675], [-2.318, 0.74, 14.716], [-7.368, 4.795, 14.724], [-10.868, 2.78, 14.731], [-4.517, 4.118, 14.815], [-1.642, 3.478, 14.848], [-9.807, 1.057, 15.467], [-9.123, 3.752, 15.517], [-12.003, 4.522, 15.542], [-5.594, 5.859, 15.57], [-6.934, 0.342, 15.54], [-2.727, 5.192, 15.579], [-3.415, 2.416, 15.59], [-6.27, 3.141, 15.564], [-0.554, 1.741, 15.579], [-0.867, 0.398, 17.194], [-3.066, 3.801, 17.249], [-3.73, 1.071, 17.231], [-5.943, 4.478, 17.219], [-6.6, 1.742, 17.151], [-8.822, 5.144, 17.164], [-9.455, 2.422, 17.197], [-11.676, 5.85, 17.157], [-12.318, 3.12, 17.213], [-11.234, 1.415, 17.995], [-1.278, 4.832, 18.007], [-1.951, 2.102, 18.03], [-4.156, 5.505, 18.025], [-4.843, 2.763, 18.022], [-5.516, 0.055, 18.005], [-7.703, 3.444, 18.006], [-8.374, 0.728, 17.982], [-10.565, 4.14, 17.99], [-2.316, 0.737, 19.654], [-4.496, 4.132, 19.676], [-5.189, 1.409, 19.668], [-7.352, 4.812, 19.654], [-8.039, 2.095, 19.676], [-10.237, 5.505, 19.62], [-10.906, 2.78, 19.671], [-11.579, 0.058, 19.632], [-1.636, 3.462, 19.699], [-0.524, 1.756, 20.476], [-2.722, 5.164, 20.47], [-3.411, 2.434, 20.492], [-5.593, 5.832, 20.468], [-6.264, 3.102, 20.483], [-6.947, 0.402, 20.469], [-9.133, 3.807, 20.465], [-9.804, 1.084, 20.468], [-12.003, 4.486, 20.464]]}, "structure_relaxed_in_r2scan": {"lattice_angstrom": [[-1.519, 6.128, 0.0], [-12.153, 0.0, 0.0], [-6.602, 2.477, 37.496]], "species": ["W", "W", "W", "W", "W", "W", "W", "W", "W", "N", "N", "N", "N", "N", "N", "N", "N", "N", "W", "W", "W", "W", "W", "W", "W", "W", "N", "N", "N", "N", "N", "N", "N", "N", "N", "O", "O", "O", "O", "Ga", "Ga", "Ga", "Ga", "O", "O", "O", "O", "Ga", "Ga", "Ga", "Ga", "O", "O", "O", "O", "O", "O", "O", "O", "Ga", "Ga", "Ga", "Ga", "O", "O", "O", "O", "Ga", "Ga", "Ga", "Ga", "O", "O", "O", "O", "O", "O", "O", "O", "Ga", "Ga", "Ga", "Ga", "O", "O", "O", "O", "Ga", "Ga", "Ga", "Ga", "O", "O", "O", "O", "O", "O", "O", "O", "Ga", "Ga", "Ga", "Ga", "O", "O", "O", "O", "Ga", "Ga", "Ga", "Ga", "O", "O", "O", "O", "O", "O", "O", "O", "Ga", "Ga", "Ga", "Ga", "O", "O", "O", "O", "Ga", "Ga", "Ga", "Ga", "O", "O", "O", "O", "O", "O", "O", "O", "Ga", "Ga", "Ga", "Ga", "O", "O", "O", "O", "Ga", "Ga", "Ga", "Ga", "O", "O", "O", "O", "O", "O", "O", "O", "Ga", "Ga", "Ga", "Ga", "O", "O", "O", "O", "Ga", "Ga", "Ga", "Ga", "O", "O", "O", "O", "O", "O", "O", "O", "Ga", "Ga", "Ga", "Ga", "O", "Ga", "O", "O", "O", "Ga", "Ga", "Ga", "O", "O", "O", "O", "W", "W", "W", "W", "W", "N", "N", "N", "N", "N", "N", "N", "N", "N", "W", "W", "W", "W", "W", "W", "W", "W", "W", "N", "N", "N", "N", "N", "N", "N", "N", "N", "W", "W", "W", "W", "W", "W", "W", "W", "W", "N", "N", "N", "N", "N", "N", "N", "N", "N", "W", "W", "W", "W", "W", "W", "W", "W", "W", "N", "N", "N", "N", "N", "N", "N", "N", "N"], "cartesian_positions_angstrom": [[-5.026, 3.363, -15.31], [-7.925, 4.07, -15.37], [-2.145, 2.718, -15.382], [-11.434, 1.99, -15.351], [-10.774, 4.736, -15.347], [-8.569, 1.327, -15.33], [-5.664, 0.653, -15.231], [-2.78, -0.027, -15.252], [-1.459, 5.421, -15.313], [-9.649, 3.087, -14.57], [-3.896, 1.667, -14.561], [-1.042, 1.048, -14.608], [-12.542, 3.665, -14.554], [-8.983, 5.741, -14.62], [-10.387, 0.226, -14.544], [-6.836, 2.291, -14.512], [-6.058, 5.097, -14.524], [-3.185, 4.475, -14.441], [-9.28, 4.352, -12.948], [-6.385, 3.731, -12.926], [-3.536, 3.024, -12.919], [-0.66, 2.386, -12.916], [-7.208, 0.975, -12.699], [-12.066, 5.462, -12.598], [-2.939, 5.854, -12.599], [-4.303, 0.333, -12.624], [-8.847, 0.006, -12.497], [-11.885, 0.82, -12.356], [-2.454, 1.459, -12.289], [-7.596, 5.315, -12.282], [-5.277, 2.08, -12.286], [-8.016, 2.847, -12.109], [-11.117, 3.619, -12.113], [-1.806, 4.032, -12.02], [-4.685, 4.508, -11.977], [-7.456, 0.629, -10.652], [-4.428, 0.253, -10.642], [-3.002, 5.996, -10.571], [-12.128, 5.852, -10.582], [-10.803, 3.332, -10.211], [-4.64, 3.542, -10.155], [-1.644, 3.469, -10.132], [-7.732, 3.175, -10.127], [-12.327, 2.333, -9.897], [-3.144, 2.481, -9.781], [-9.334, 2.314, -9.78], [-6.07, 2.519, -9.679], [-9.089, 0.422, -9.547], [-12.127, 0.419, -9.502], [-5.998, 0.54, -9.472], [-2.98, 0.546, -9.445], [-7.647, 4.694, -8.943], [-10.579, 4.671, -8.877], [-4.582, 4.766, -8.75], [-1.535, 4.678, -8.729], [-10.655, 0.603, -8.118], [-1.527, 0.658, -8.092], [-7.603, 0.615, -8.095], [-4.578, 0.64, -8.083], [-9.107, 4.84, -7.468], [-6.081, 4.857, -7.417], [-12.154, 4.865, -7.4], [-3.049, 4.877, -7.38], [-12.135, 2.953, -7.11], [-9.1, 2.94, -7.082], [-3.046, 2.967, -7.044], [-6.088, 2.968, -7.016], [-10.622, 1.951, -6.815], [-7.593, 1.938, -6.784], [-1.514, 1.992, -6.787], [-4.566, 1.977, -6.779], [-1.517, 5.24, -6.238], [-10.628, 5.201, -6.273], [-7.604, 5.198, -6.279], [-4.564, 5.246, -6.24], [-10.632, 1.497, -5.03], [-7.597, 1.476, -5.01], [-4.559, 1.487, -5.013], [-1.515, 1.504, -5.021], [-1.519, 4.751, -4.484], [-10.634, 4.751, -4.484], [-7.596, 4.751, -4.484], [-4.557, 4.751, -4.484], [-12.153, 3.757, -4.196], [-9.115, 3.757, -4.196], [-6.076, 3.757, -4.196], [-3.038, 3.757, -4.196], [-12.153, 1.848, -3.866], [-9.115, 1.848, -3.866], [-6.076, 1.848, -3.866], [-3.038, 1.848, -3.866], [-1.519, 6.085, -3.178], [-10.634, 6.085, -3.178], [-7.596, 6.085, -3.178], [-4.557, 6.085, -3.178], [-10.634, 2.013, -2.462], [-7.596, 2.013, -2.462], [-4.557, 2.013, -2.462], [-1.519, 2.013, -2.462], [-10.634, 0.123, -1.775], [-7.596, 0.123, -1.775], [-4.557, 0.123, -1.775], [-1.519, 0.123, -1.775], [-12.153, 4.341, -1.445], [-9.115, 4.341, -1.445], [-6.076, 4.341, -1.445], [-3.038, 4.341, -1.445], [-10.634, 3.348, -1.156], [-7.596, 3.348, -1.156], [-4.557, 3.348, -1.156], [-1.519, 3.348, -1.156], [-12.153, 0.476, -0.616], [-9.115, 0.476, -0.616], [-6.076, 0.476, -0.616], [-3.038, 0.476, -0.616], [-10.634, 2.88, 0.616], [-7.596, 2.88, 0.616], [-4.557, 2.88, 0.616], [-1.519, 2.88, 0.616], [-12.153, 0.008, 1.156], [-9.115, 0.008, 1.156], [-6.076, 0.008, 1.156], [-3.038, 0.008, 1.156], [-12.153, 5.143, 1.445], [-9.115, 5.143, 1.445], [-6.076, 5.143, 1.445], [-3.038, 5.143, 1.445], [-12.153, 3.233, 1.775], [-9.115, 3.233, 1.775], [-6.076, 3.233, 1.775], [-3.038, 3.233, 1.775], [-12.153, 1.343, 2.462], [-9.115, 1.343, 2.462], [-6.076, 1.343, 2.462], [-3.038, 1.343, 2.462], [-10.634, 3.399, 3.178], [-7.596, 3.399, 3.178], [-4.557, 3.399, 3.178], [-1.519, 3.399, 3.178], [-10.634, 1.509, 3.866], [-7.596, 1.509, 3.866], [-4.557, 1.509, 3.866], [-1.519, 1.509, 3.866], [-12.153, 5.727, 4.196], [-9.115, 5.727, 4.196], [-6.076, 5.727, 4.196], [-3.038, 5.727, 4.196], [-10.634, 4.734, 4.484], [-7.596, 4.734, 4.484], [-4.557, 4.734, 4.484], [-1.519, 4.734, 4.484], [-12.156, 1.868, 5.014], [-9.128, 1.846, 5.045], [-6.073, 1.865, 5.027], [-3.026, 1.849, 5.033], [-10.644, 4.253, 6.253], [-7.599, 4.257, 6.253], [-4.549, 4.273, 6.249], [-1.504, 4.281, 6.267], [-12.149, 1.402, 6.76], [-3.032, 1.354, 6.796], [-6.084, 1.408, 6.808], [-9.12, 1.413, 6.839], [-7.602, 0.407, 7.056], [-4.564, 0.405, 7.076], [-1.495, 0.401, 7.159], [-10.648, 0.422, 7.17], [-3.052, 4.601, 7.41], [-9.119, 4.642, 7.42], [-6.073, 4.631, 7.424], [-12.118, 4.607, 7.436], [-2.996, 2.702, 8.088], [-6.056, 2.75, 8.108], [-9.146, 2.766, 8.128], [-12.18, 2.652, 8.146], [-7.56, 4.824, 8.778], [-1.485, 4.789, 8.812], [-10.665, 4.811, 8.817], [-4.534, 4.763, 8.816], [-1.529, 2.811, 9.432], [-4.564, 2.869, 9.454], [-7.615, 2.998, 9.538], [-10.495, 2.994, 9.608], [-7.597, 1.143, 9.711], [-12.088, 0.222, 9.721], [-4.544, 1.028, 9.844], [-1.555, 0.919, 10.08], [-10.53, 1.037, 10.055], [-7.624, 6.15, 10.185], [-10.458, 6.078, 10.363], [-4.694, 5.948, 10.373], [-2.982, 3.274, 10.612], [-12.161, 3.192, 10.655], [-9.039, 3.48, 10.767], [-6.057, 3.087, 10.854], [-8.805, 5.054, 12.249], [-5.79, 4.514, 12.366], [-2.987, 3.8, 12.477], [-6.552, 1.713, 12.543], [-12.302, 3.105, 12.558], [-8.116, 0.687, 13.14], [-6.961, 6.09, 13.09], [-7.618, 3.549, 13.086], [-4.687, 2.833, 13.178], [-10.621, 4.142, 13.218], [-1.309, 4.735, 13.244], [-1.882, 2.235, 13.276], [-11.369, 1.523, 13.281], [-4.096, 5.387, 13.273], [-11.573, 0.097, 14.694], [-10.193, 5.507, 14.666], [-5.07, 1.387, 14.703], [-7.991, 2.095, 14.68], [-2.26, 0.743, 14.748], [-7.318, 4.81, 14.71], [-10.782, 2.773, 14.763], [-4.483, 4.136, 14.805], [-1.587, 3.487, 14.86], [-9.733, 1.059, 15.526], [-9.051, 3.818, 15.557], [-11.939, 4.514, 15.577], [-5.572, 5.857, 15.567], [-6.856, 0.375, 15.547], [-2.683, 5.191, 15.599], [-3.37, 2.441, 15.614], [-6.237, 3.17, 15.551], [-0.517, 1.724, 15.613], [-0.85, 0.392, 17.235], [-3.038, 3.813, 17.273], [-3.674, 1.056, 17.213], [-5.834, 4.469, 17.244], [-6.511, 1.738, 17.165], [-8.821, 5.192, 17.208], [-9.415, 2.463, 17.264], [-11.635, 5.859, 17.195], [-12.171, 3.099, 17.218], [-11.212, 1.382, 18.006], [-1.204, 4.846, 18.037], [-1.914, 2.111, 18.042], [-4.085, 5.534, 18.065], [-4.813, 2.715, 18.02], [-5.482, 0.019, 18.014], [-7.636, 3.437, 18.014], [-8.337, 0.75, 17.999], [-10.509, 4.192, 18.035], [-2.287, 0.771, 19.699], [-4.412, 4.147, 19.72], [-5.151, 1.399, 19.685], [-7.275, 4.802, 19.727], [-8.061, 2.136, 19.725], [-10.169, 5.537, 19.658], [-10.88, 2.77, 19.651], [-11.464, 0.041, 19.677], [-1.636, 3.463, 19.775], [-0.468, 1.754, 20.503], [-2.702, 5.184, 20.501], [-3.4, 2.441, 20.504], [-5.531, 5.859, 20.496], [-6.185, 3.114, 20.481], [-6.908, 0.43, 20.482], [-9.122, 3.831, 20.49], [-9.754, 1.098, 20.566], [-12.004, 4.438, 20.552]]}}, {"contact_face": "(10-10)", "contact_strains_percent": [2.0, -1.6], "area_angstrom2": 74.5, "formula": "Ga64N52O96W48", "electron_barrier_eV": 0.7, "hole_barrier_eV": 3.48, "interface_energy_J_per_m2": 0.52, "rough_electron_barriers_at_the_semiconductors_upper_and_lower_faces_from_the_field_in_its_middle_eV": [1.0, 0.4], "k_mesh": [4, 2, 1], "largest_force_eV_per_angstrom": 0.224, "relaxation_settled": false, "thickest_mixed_layer_angstrom": 0.0, "contact_atoms": 100, "contact_atoms_over_3.6_angstrom_from_the_semiconductors": 72, "structure_from_the_learned_potential": {"lattice_angstrom": [[-1.519, 6.128, 0.0], [-12.153, 0.0, 0.0], [-4.018, 1.099, 37.533]], "species": ["W", "W", "W", "W", "W", "W", "W", "W", "W", "N", "N", "N", "N", "N", "N", "N", "N", "N", "N", "W", "W", "N", "W", "W", "W", "W", "N", "W", "N", "N", "N", "N", "O", "O", "O", "O", "Ga", "Ga", "Ga", "Ga", "O", "O", "O", "O", "Ga", "Ga", "Ga", "Ga", "O", "O", "O", "O", "O", "O", "O", "O", "Ga", "Ga", "Ga", "Ga", "O", "O", "O", "O", "Ga", "Ga", "Ga", "Ga", "O", "O", "O", "O", "O", "O", "O", "O", "Ga", "Ga", "Ga", "Ga", "O", "O", "O", "O", "Ga", "Ga", "Ga", "Ga", "O", "O", "O", "O", "O", "O", "O", "O", "Ga", "Ga", "Ga", "Ga", "O", "O", "O", "O", "Ga", "Ga", "Ga", "Ga", "O", "O", "O", "O", "O", "O", "O", "O", "Ga", "Ga", "Ga", "Ga", "O", "O", "O", "O", "Ga", "Ga", "Ga", "Ga", "O", "O", "O", "O", "O", "O", "O", "O", "Ga", "Ga", "Ga", "Ga", "O", "O", "O", "O", "Ga", "Ga", "Ga", "Ga", "O", "O", "O", "O", "O", "O", "O", "O", "Ga", "Ga", "Ga", "Ga", "O", "O", "O", "O", "Ga", "Ga", "Ga", "Ga", "O", "O", "O", "O", "O", "O", "O", "O", "O", "Ga", "Ga", "Ga", "Ga", "O", "O", "Ga", "Ga", "O", "Ga", "Ga", "O", "O", "O", "O", "W", "W", "W", "W", "W", "N", "N", "N", "N", "N", "N", "N", "N", "N", "W", "W", "W", "W", "W", "W", "W", "W", "W", "N", "N", "N", "N", "N", "N", "N", "N", "N", "W", "W", "W", "W", "W", "W", "W", "W", "W", "N", "N", "N", "N", "N", "N", "N", "N", "N", "W", "W", "W", "W", "W", "W", "W", "W", "W", "N", "N", "N", "N", "N", "N", "N", "N", "N"], "cartesian_positions_angstrom": [[-8.946, 1.4, -15.578], [-11.824, 2.037, -15.534], [-5.466, 3.415, -15.476], [-11.122, 4.802, -15.49], [-1.851, 5.481, -15.405], [-8.284, 4.139, -15.447], [-2.607, 2.696, -15.371], [-6.09, 0.716, -15.354], [-3.265, 0.076, -15.279], [-4.469, 1.828, -14.754], [-3.606, 4.419, -14.751], [-1.428, 1.093, -14.73], [-10.65, 0.366, -14.766], [-10.026, 3.095, -14.766], [-12.793, 3.713, -14.722], [-6.548, 5.071, -14.608], [-7.355, 2.405, -14.644], [-9.344, 5.813, -14.624], [-3.256, 0.232, -13.258], [-8.882, 2.716, -13.086], [-11.689, 3.106, -13.044], [-1.918, 5.675, -12.972], [-2.964, 4.023, -12.884], [-10.913, 0.668, -12.677], [-1.599, 1.264, -12.598], [-9.049, 5.512, -12.577], [-8.926, 0.868, -12.545], [-6.179, 5.374, -12.438], [-7.585, 3.925, -12.038], [-1.33, 3.174, -11.983], [-4.56, 3.995, -11.924], [-10.21, 3.925, -11.927], [-1.607, 0.493, -10.795], [-4.608, 0.085, -10.78], [-10.744, 0.177, -10.766], [-7.517, 0.01, -10.664], [-7.573, 3.348, -10.186], [-4.582, 3.355, -10.145], [-10.546, 3.353, -10.118], [-1.479, 3.288, -10.058], [-6.074, 2.316, -9.935], [-9.056, 2.307, -9.848], [-3.08, 2.379, -9.799], [-12.064, 2.396, -9.718], [-9.108, 0.421, -9.567], [-12.162, 0.489, -9.48], [-3.044, 0.497, -9.455], [-6.111, 0.45, -9.445], [-1.572, 4.724, -8.909], [-4.557, 4.736, -8.888], [-10.642, 4.71, -8.857], [-7.558, 4.661, -8.85], [-4.565, 0.623, -8.15], [-10.631, 0.603, -8.132], [-1.515, 0.637, -8.127], [-7.589, 0.605, -8.112], [-6.083, 4.832, -7.419], [-3.045, 4.852, -7.411], [-9.11, 4.852, -7.397], [-12.14, 4.871, -7.392], [-6.072, 2.922, -7.169], [-9.123, 2.941, -7.149], [-3.04, 2.941, -7.131], [-12.156, 2.963, -7.102], [-10.638, 1.949, -6.803], [-7.604, 1.955, -6.8], [-4.558, 1.949, -6.793], [-1.516, 1.968, -6.775], [-1.525, 5.209, -6.287], [-10.624, 5.223, -6.27], [-7.586, 5.205, -6.278], [-4.566, 5.205, -6.288], [-10.636, 1.475, -5.048], [-7.595, 1.487, -5.046], [-4.557, 1.474, -5.045], [-1.522, 1.465, -5.037], [-1.519, 4.751, -4.484], [-10.634, 4.751, -4.484], [-7.596, 4.751, -4.484], [-4.557, 4.751, -4.484], [-12.153, 3.757, -4.196], [-9.115, 3.757, -4.196], [-6.076, 3.757, -4.196], [-3.038, 3.757, -4.196], [-12.153, 1.848, -3.866], [-9.115, 1.848, -3.866], [-6.076, 1.848, -3.866], [-3.038, 1.848, -3.866], [-1.519, 6.085, -3.178], [-10.634, 6.085, -3.178], [-7.596, 6.085, -3.178], [-4.557, 6.085, -3.178], [-10.634, 2.013, -2.462], [-7.596, 2.013, -2.462], [-4.557, 2.013, -2.462], [-1.519, 2.013, -2.462], [-10.634, 0.123, -1.775], [-7.596, 0.123, -1.775], [-4.557, 0.123, -1.775], [-1.519, 0.123, -1.775], [-12.153, 4.341, -1.445], [-9.115, 4.341, -1.445], [-6.076, 4.341, -1.445], [-3.038, 4.341, -1.445], [-10.634, 3.348, -1.156], [-7.596, 3.348, -1.156], [-4.557, 3.348, -1.156], [-1.519, 3.348, -1.156], [-12.153, 0.476, -0.616], [-9.115, 0.476, -0.616], [-6.076, 0.476, -0.616], [-3.038, 0.476, -0.616], [-10.634, 2.88, 0.616], [-7.596, 2.88, 0.616], [-4.557, 2.88, 0.616], [-1.519, 2.88, 0.616], [-12.153, 0.008, 1.156], [-9.115, 0.008, 1.156], [-6.076, 0.008, 1.156], [-3.038, 0.008, 1.156], [-12.153, 5.143, 1.445], [-9.115, 5.143, 1.445], [-6.076, 5.143, 1.445], [-3.038, 5.143, 1.445], [-12.153, 3.233, 1.775], [-9.115, 3.233, 1.775], [-6.076, 3.233, 1.775], [-3.038, 3.233, 1.775], [-12.153, 1.343, 2.462], [-9.115, 1.343, 2.462], [-6.076, 1.343, 2.462], [-3.038, 1.343, 2.462], [-10.634, 3.399, 3.178], [-7.596, 3.399, 3.178], [-4.557, 3.399, 3.178], [-1.519, 3.399, 3.178], [-10.634, 1.509, 3.866], [-7.596, 1.509, 3.866], [-4.557, 1.509, 3.866], [-1.519, 1.509, 3.866], [-12.153, 5.727, 4.196], [-9.115, 5.727, 4.196], [-6.076, 5.727, 4.196], [-3.038, 5.727, 4.196], [-10.634, 4.734, 4.484], [-7.596, 4.734, 4.484], [-4.557, 4.734, 4.484], [-1.519, 4.734, 4.484], [-12.14, 1.9, 5.013], [-9.105, 1.871, 5.047], [-6.084, 1.868, 5.046], [-3.054, 1.905, 5.021], [-10.612, 4.299, 6.264], [-7.605, 4.318, 6.302], [-4.58, 4.261, 6.272], [-1.507, 4.248, 6.269], [-12.15, 1.391, 6.763], [-3.033, 1.411, 6.773], [-6.082, 1.406, 6.803], [-9.115, 1.393, 6.803], [-1.524, 0.383, 6.873], [-10.633, 0.424, 7.134], [-4.553, 0.45, 7.167], [-7.593, 0.454, 7.236], [-6.064, 4.67, 7.425], [-3.031, 4.669, 7.405], [-9.145, 4.662, 7.443], [-12.131, 4.647, 7.43], [-12.055, 2.731, 8.061], [-3.088, 2.75, 8.108], [-6.12, 2.737, 8.149], [-9.097, 2.71, 8.15], [-10.631, 4.771, 8.825], [-1.485, 4.748, 8.817], [-4.519, 4.779, 8.856], [-7.604, 4.851, 8.882], [-1.443, 0.971, 9.324], [-1.472, 2.851, 9.337], [-4.574, 2.871, 9.411], [-7.65, 2.959, 9.467], [-10.622, 2.756, 9.5], [-4.508, 1.032, 9.971], [-10.58, 0.853, 10.014], [-2.854, 0.071, 10.192], [-1.616, 6.08, 10.199], [-7.582, 1.217, 10.295], [-7.512, 6.063, 10.297], [-10.641, 5.89, 10.349], [-5.986, 3.44, 10.655], [-9.213, 3.335, 10.699], [-12.136, 2.978, 10.698], [-2.479, 2.957, 10.946], [-9.413, 4.529, 12.276], [-1.025, 2.587, 12.266], [-7.184, 1.06, 12.435], [-6.551, 3.835, 12.435], [-3.059, 5.861, 12.415], [-8.192, 2.786, 13.158], [-12.097, 0.892, 13.129], [-11.138, 3.554, 13.152], [-5.625, 2.107, 13.209], [-4.821, 4.834, 13.192], [-2.493, 1.401, 13.213], [-10.341, 6.184, 13.232], [-1.918, 4.212, 13.213], [-7.762, 5.502, 13.276], [-10.444, 0.468, 14.61], [-12.589, 3.923, 14.599], [-9.8, 3.14, 14.634], [-4.035, 1.776, 14.664], [-3.388, 4.448, 14.668], [-6.199, 5.225, 14.735], [-1.161, 1.148, 14.728], [-6.914, 2.473, 14.796], [-9.092, 5.852, 14.826], [-11.517, 2.154, 15.499], [-1.533, 5.561, 15.506], [-8.703, 1.464, 15.551], [-10.875, 4.884, 15.543], [-5.112, 3.471, 15.559], [-2.301, 2.826, 15.54], [-2.972, 0.097, 15.553], [-5.771, 0.764, 15.59], [-7.998, 4.164, 15.616], [-12.301, 5.231, 17.118], [-3.018, 5.874, 17.113], [-4.366, 0.437, 17.184], [-7.244, 1.12, 17.214], [-10.116, 1.796, 17.128], [-0.816, 2.51, 17.122], [-3.698, 3.144, 17.152], [-6.565, 3.84, 17.207], [-9.447, 4.506, 17.192], [-11.217, 3.51, 17.978], [-1.913, 4.192, 17.958], [-4.78, 4.854, 17.999], [-7.654, 5.539, 18.038], [-9.023, 0.104, 18.0], [-11.88, 0.788, 17.949], [-2.598, 1.45, 17.963], [-5.482, 2.132, 18.013], [-8.367, 2.81, 18.025], [-10.436, 0.469, 19.617], [-1.168, 1.105, 19.565], [-4.058, 1.76, 19.606], [-6.914, 2.449, 19.672], [-9.771, 3.153, 19.677], [-12.641, 3.844, 19.592], [-3.355, 4.528, 19.615], [-6.227, 5.203, 19.693], [-9.099, 5.872, 19.68], [-10.904, 4.874, 20.436], [-1.552, 5.561, 20.409], [-2.955, 0.098, 20.432], [-5.807, 0.767, 20.486], [-8.661, 1.443, 20.486], [-11.533, 2.134, 20.415], [-2.264, 2.812, 20.35], [-5.126, 3.486, 20.417], [-7.993, 4.173, 20.439]]}, "structure_relaxed_in_r2scan": {"lattice_angstrom": [[-1.519, 6.128, 0.0], [-12.153, 0.0, 0.0], [-3.848, 0.834, 37.603]], "species": ["W", "W", "W", "W", "W", "W", "W", "W", "W", "N", "N", "N", "N", "N", "N", "N", "N", "N", "N", "W", "W", "N", "W", "W", "W", "W", "N", "W", "N", "N", "N", "N", "O", "O", "O", "O", "Ga", "Ga", "Ga", "Ga", "O", "O", "O", "O", "Ga", "Ga", "Ga", "Ga", "O", "O", "O", "O", "O", "O", "O", "O", "Ga", "Ga", "Ga", "Ga", "O", "O", "O", "O", "Ga", "Ga", "Ga", "Ga", "O", "O", "O", "O", "O", "O", "O", "O", "Ga", "Ga", "Ga", "Ga", "O", "O", "O", "O", "Ga", "Ga", "Ga", "Ga", "O", "O", "O", "O", "O", "O", "O", "O", "Ga", "Ga", "Ga", "Ga", "O", "O", "O", "O", "Ga", "Ga", "Ga", "Ga", "O", "O", "O", "O", "O", "O", "O", "O", "Ga", "Ga", "Ga", "Ga", "O", "O", "O", "O", "Ga", "Ga", "Ga", "Ga", "O", "O", "O", "O", "O", "O", "O", "O", "Ga", "Ga", "Ga", "Ga", "O", "O", "O", "O", "Ga", "Ga", "Ga", "Ga", "O", "O", "O", "O", "O", "O", "O", "O", "Ga", "Ga", "Ga", "Ga", "O", "O", "O", "O", "Ga", "Ga", "Ga", "Ga", "O", "O", "O", "O", "O", "O", "O", "O", "O", "Ga", "Ga", "Ga", "Ga", "O", "O", "Ga", "Ga", "O", "Ga", "Ga", "O", "O", "O", "O", "W", "W", "W", "W", "W", "N", "N", "N", "N", "N", "N", "N", "N", "N", "W", "W", "W", "W", "W", "W", "W", "W", "W", "N", "N", "N", "N", "N", "N", "N", "N", "N", "W", "W", "W", "W", "W", "W", "W", "W", "W", "N", "N", "N", "N", "N", "N", "N", "N", "N", "W", "W", "W", "W", "W", "W", "W", "W", "W", "N", "N", "N", "N", "N", "N", "N", "N", "N"], "cartesian_positions_angstrom": [[-8.978, 1.483, -15.526], [-11.826, 2.127, -15.598], [-5.464, 3.49, -15.493], [-11.164, 4.856, -15.506], [-1.872, 5.532, -15.621], [-8.337, 4.21, -15.419], [-2.556, 2.786, -15.401], [-6.117, 0.797, -15.364], [-3.282, 0.165, -15.274], [-4.439, 1.879, -14.8], [-3.544, 4.501, -14.73], [-1.391, 1.114, -14.777], [-10.7, 0.431, -14.753], [-10.134, 3.174, -14.702], [-12.852, 3.774, -14.743], [-6.523, 5.149, -14.623], [-7.37, 2.491, -14.619], [-9.35, 5.853, -14.614], [-3.162, 0.272, -13.236], [-8.956, 2.743, -13.051], [-11.786, 3.099, -13.076], [-1.808, 5.723, -12.754], [-2.954, 4.19, -12.848], [-10.8, 0.658, -12.611], [-1.519, 1.167, -12.635], [-8.934, 5.54, -12.601], [-8.823, 0.922, -12.564], [-6.371, 5.41, -12.509], [-7.614, 3.948, -11.981], [-1.467, 3.141, -11.984], [-4.495, 4.003, -11.875], [-10.322, 3.958, -11.96], [-1.571, 0.509, -10.708], [-4.591, 0.074, -10.743], [-10.68, 0.208, -10.702], [-7.545, -0.044, -10.627], [-7.577, 3.352, -10.146], [-4.58, 3.361, -10.126], [-10.569, 3.409, -10.137], [-1.521, 3.267, -10.054], [-6.077, 2.337, -9.901], [-9.084, 2.347, -9.828], [-3.105, 2.376, -9.71], [-12.074, 2.435, -9.71], [-9.084, 0.45, -9.54], [-12.172, 0.517, -9.473], [-3.073, 0.475, -9.51], [-6.086, 0.45, -9.505], [-1.563, 4.724, -8.88], [-4.55, 4.732, -8.838], [-10.646, 4.726, -8.809], [-7.568, 4.672, -8.809], [-4.574, 0.627, -8.124], [-10.637, 0.614, -8.111], [-1.518, 0.634, -8.084], [-7.578, 0.614, -8.101], [-6.08, 4.858, -7.419], [-3.045, 4.87, -7.415], [-9.11, 4.864, -7.405], [-12.15, 4.876, -7.408], [-6.07, 2.946, -7.111], [-9.12, 2.953, -7.09], [-3.039, 2.961, -7.066], [-12.158, 2.972, -7.056], [-10.64, 1.959, -6.806], [-7.597, 1.961, -6.805], [-4.555, 1.957, -6.803], [-1.52, 1.97, -6.778], [-1.523, 5.216, -6.265], [-10.63, 5.224, -6.254], [-7.592, 5.215, -6.256], [-4.567, 5.222, -6.262], [-10.635, 1.493, -5.03], [-7.594, 1.502, -5.03], [-4.558, 1.491, -5.029], [-1.52, 1.481, -5.018], [-1.519, 4.751, -4.484], [-10.634, 4.751, -4.484], [-7.596, 4.751, -4.484], [-4.557, 4.751, -4.484], [-12.153, 3.757, -4.196], [-9.115, 3.757, -4.196], [-6.076, 3.757, -4.196], [-3.038, 3.757, -4.196], [-12.153, 1.848, -3.866], [-9.115, 1.848, -3.866], [-6.076, 1.848, -3.866], [-3.038, 1.848, -3.866], [-1.519, 6.085, -3.178], [-10.634, 6.085, -3.178], [-7.596, 6.085, -3.178], [-4.557, 6.085, -3.178], [-10.634, 2.013, -2.462], [-7.596, 2.013, -2.462], [-4.557, 2.013, -2.462], [-1.519, 2.013, -2.462], [-10.634, 0.123, -1.775], [-7.596, 0.123, -1.775], [-4.557, 0.123, -1.775], [-1.519, 0.123, -1.775], [-12.153, 4.341, -1.445], [-9.115, 4.341, -1.445], [-6.076, 4.341, -1.445], [-3.038, 4.341, -1.445], [-10.634, 3.348, -1.156], [-7.596, 3.348, -1.156], [-4.557, 3.348, -1.156], [-1.519, 3.348, -1.156], [-12.153, 0.476, -0.616], [-9.115, 0.476, -0.616], [-6.076, 0.476, -0.616], [-3.038, 0.476, -0.616], [-10.634, 2.88, 0.616], [-7.596, 2.88, 0.616], [-4.557, 2.88, 0.616], [-1.519, 2.88, 0.616], [-12.153, 0.008, 1.156], [-9.115, 0.008, 1.156], [-6.076, 0.008, 1.156], [-3.038, 0.008, 1.156], [-12.153, 5.143, 1.445], [-9.115, 5.143, 1.445], [-6.076, 5.143, 1.445], [-3.038, 5.143, 1.445], [-12.153, 3.233, 1.775], [-9.115, 3.233, 1.775], [-6.076, 3.233, 1.775], [-3.038, 3.233, 1.775], [-12.153, 1.343, 2.462], [-9.115, 1.343, 2.462], [-6.076, 1.343, 2.462], [-3.038, 1.343, 2.462], [-10.634, 3.399, 3.178], [-7.596, 3.399, 3.178], [-4.557, 3.399, 3.178], [-1.519, 3.399, 3.178], [-10.634, 1.509, 3.866], [-7.596, 1.509, 3.866], [-4.557, 1.509, 3.866], [-1.519, 1.509, 3.866], [-12.153, 5.727, 4.196], [-9.115, 5.727, 4.196], [-6.076, 5.727, 4.196], [-3.038, 5.727, 4.196], [-10.634, 4.734, 4.484], [-7.596, 4.734, 4.484], [-4.557, 4.734, 4.484], [-1.519, 4.734, 4.484], [-12.143, 1.878, 5.013], [-9.107, 1.858, 5.03], [-6.084, 1.853, 5.034], [-3.049, 1.875, 5.01], [-10.621, 4.29, 6.253], [-7.608, 4.294, 6.28], [-4.58, 4.249, 6.248], [-1.502, 4.248, 6.245], [-12.159, 1.395, 6.787], [-3.045, 1.393, 6.783], [-6.07, 1.412, 6.816], [-9.113, 1.383, 6.797], [-1.523, 0.388, 6.942], [-10.634, 0.422, 7.102], [-4.562, 0.415, 7.112], [-7.59, 0.442, 7.204], [-6.056, 4.632, 7.441], [-3.044, 4.647, 7.387], [-9.14, 4.648, 7.432], [-12.14, 4.641, 7.429], [-12.094, 2.728, 8.087], [-3.077, 2.763, 8.039], [-6.116, 2.732, 8.133], [-9.113, 2.702, 8.131], [-10.638, 4.763, 8.814], [-1.485, 4.797, 8.759], [-4.548, 4.794, 8.812], [-7.63, 4.811, 8.838], [-1.496, 1.054, 9.459], [-1.571, 2.928, 9.38], [-4.404, 2.931, 9.583], [-7.629, 2.906, 9.407], [-10.654, 2.769, 9.48], [-4.519, 1.017, 9.917], [-10.6, 0.886, 10.0], [-2.904, 0.046, 10.211], [-1.62, 6.081, 10.195], [-7.604, 1.17, 10.241], [-7.534, 6.072, 10.226], [-10.646, 5.896, 10.361], [-6.024, 3.414, 10.645], [-9.221, 3.284, 10.69], [-12.239, 3.032, 10.715], [-2.899, 3.278, 10.733], [-9.386, 4.42, 12.27], [-0.805, 2.398, 12.364], [-7.152, 0.868, 12.44], [-6.46, 3.657, 12.438], [-2.999, 5.625, 12.383], [-8.118, 2.614, 13.194], [-12.039, 0.696, 13.144], [-11.099, 3.346, 13.172], [-5.588, 1.966, 13.231], [-4.769, 4.626, 13.221], [-2.344, 1.227, 13.19], [-10.273, 6.017, 13.283], [-1.844, 3.997, 13.19], [-7.717, 5.346, 13.284], [-10.364, 0.29, 14.676], [-12.539, 3.755, 14.62], [-9.719, 2.948, 14.68], [-3.979, 1.599, 14.72], [-3.314, 4.241, 14.685], [-6.145, 5.069, 14.76], [-1.093, 0.934, 14.734], [-6.849, 2.309, 14.822], [-9.031, 5.654, 14.845], [-11.465, 1.97, 15.525], [-1.457, 5.378, 15.514], [-8.609, 1.293, 15.604], [-10.812, 4.687, 15.563], [-5.067, 3.308, 15.597], [-2.224, 2.626, 15.557], [-2.867, -0.091, 15.562], [-5.752, 0.588, 15.623], [-7.943, 3.99, 15.636], [-12.273, 5.045, 17.132], [-2.979, 5.701, 17.152], [-4.301, 0.245, 17.154], [-7.185, 0.942, 17.296], [-10.072, 1.617, 17.141], [-0.746, 2.318, 17.142], [-3.626, 2.963, 17.143], [-6.508, 3.638, 17.244], [-9.409, 4.35, 17.235], [-11.223, 3.356, 17.991], [-1.845, 4.004, 17.99], [-4.7, 4.682, 18.036], [-7.568, 5.348, 18.101], [-9.053, -0.045, 18.002], [-11.808, 0.599, 17.99], [-2.463, 1.263, 18.004], [-5.409, 1.929, 18.072], [-8.24, 2.642, 18.106], [-10.31, 0.293, 19.674], [-1.006, 0.916, 19.633], [-3.961, 1.53, 19.706], [-6.798, 2.259, 19.692], [-9.598, 3.039, 19.869], [-12.496, 3.671, 19.689], [-3.178, 4.314, 19.666], [-6.042, 5.069, 19.752], [-8.94, 5.608, 19.806], [-10.848, 4.723, 20.506], [-1.388, 5.378, 20.472], [-2.668, -0.116, 20.442], [-5.813, 0.598, 20.576], [-8.579, 1.255, 20.532], [-11.408, 1.972, 20.477], [-2.026, 2.602, 20.414], [-4.981, 3.28, 20.433], [-7.71, 3.98, 20.503]]}}], "notes_on_the_results": {"notes": ["the relaxation of cell 2 stopped before it had settled, so those values aren't a fully relaxed interface's", "at electron barriers under 0.31 eV the Fermi level is inside r²SCAN's own conduction band, whose electrons may hold the barrier up", "the search could add or remove atoms at the chemical potentials given, as if from a reservoir, and the interface energy includes what that gained; had the two crystals been their only source, with pure elements left over, the same cells would give 0.52 J/m², or less if those elements reacted in turn", "the valence edge is the highest level on the k-mesh, without spin–orbit coupling, so the gap and the hole barrier may be a little over this method's converged values"]}, "run_times": ["structure search with the learned potential PET-MAD, 4 runs (200 to 263 atoms): 1,014 to 1,845 s each on 16 vCPUs (AMD EPYC).", "r²SCAN relaxation, 2 runs (260 to 263 atoms): 1,167 to 1,761 s each on 16 vCPUs (AMD EPYC, Intel Xeon).", "r²SCAN single point (263 atoms): 1,633 s on 16 vCPUs (Intel Xeon).", "r²SCAN single point (260 atoms): 349 s on 16 vCPUs (Intel Xeon)."]}